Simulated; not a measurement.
{"formula": "Li2Mo2O5(SeO3)2", "space_group": "Pmn2_1", "property": "relaxed structure and ground state", "method": {"name": "PBE+U (U = 4.38 eV on Mo)", "program": "dft", "in_general": "The crystal is relaxed with density functional theory in a plane-wave PAW code, using PBE+U, with spin. That is PBE, a GGA functional, with Dudarev's U of 2.4 eV on V, 2.8 eV on Cr, 3.9 eV on Mn, 3.5 eV on Fe, 3.32 eV on Co, 6.2 eV on Ni, 4.38 eV on Mo and 6.2 eV on W. DFT starts from a learned potential's guess (PET-MAD or PET-OMat) where that lies near the starting structure, and from the starting structure too where the guess goes far. A few collinear magnetic orders are tried wherever a moment survives, and the relaxation keeps the starting symmetry unless such an order, or an order of the orbitals, lowers it. All this is at 0 K, for perfectly ordered crystals, without zero-point energy, spin–orbit coupling or long-range dispersion forces. Each U acts on the metal's d orbitals, made orthogonal to its neighbours' orbitals. The values are those that Wang et al. use (2021, Sci. Rep. 11, 15496), but we refitted V's, Cr's and Fe's to measured enthalpies, since theirs act on other orbitals and are too strong on these. With a U the d electrons can settle in several states. So where a magnetic ion's electrons have a choice of orbitals, or a magnet has little or no gap, the DFT code searches for the lowest state within the cell. Where its orbitals have less symmetry than the crystal, the atoms are free to follow.", "caveats": ["The reference energies of O₂, F₂, Cl₂ and each metal with a U, and most values of U, were fitted to measured formation enthalpies, which may have included this crystal's."]}, "structure": {"cell": {"a": 8.426, "b": 17.011, "c": 19.646}, "sites": [["Li", "2a", 0, 0.0056, 0], ["Li", "2a", 0, 0.0151, 0.4848], ["Li", "2a", 0, 0.4928, 0.2546], ["Li", "2a", 0, 0.4984, 0.7303], ["Li", "4b", 0.2297, 0.3382, 0.4924], ["Li", "4b", 0.2304, 0.1635, 0.241], ["Li", "4b", 0.2322, 0.6728, 0.4883], ["Li", "4b", 0.2304, 0.8353, 0.2437], ["Mo", "4b", 0.2007, 0.8617, 0.5715], ["Mo", "4b", 0.2018, 0.8428, 0.0616], ["Mo", "4b", 0.2029, 0.0022, 0.8443], ["Mo", "4b", 0.2034, 0.6486, 0.8162], ["Mo", "4b", 0.2054, 0.4898, 0.0942], ["Mo", "4b", 0.2058, 0.3503, 0.8138], ["Se", "2a", 0, 0.0099, 0.2236], ["Se", "2a", 0, 0.1703, 0.8769], ["Se", "2a", 0, 0.2393, 0.3889], ["Se", "2a", 0, 0.2613, 0.6348], ["Se", "2a", 0, 0.2634, 0.1145], ["Se", "2a", 0, 0.4621, 0.9268], ["Se", "2a", 0, 0.5205, 0.4707], ["Se", "2a", 0, 0.6566, 0.1206], ["Se", "2a", 0, 0.7075, 0.6781], ["Se", "2a", 0, 0.779, 0.3668], ["Se", "2a", 0, 0.7995, 0.9197], ["Se", "2a", 0, 0.9824, 0.6773], ["O", "2a", 0, 0.0046, 0.7632], ["O", "2a", 0, 0.0077, 0.894], ["O", "2a", 0, 0.102, 0.2508], ["O", "2a", 0, 0.1809, 0.6806], ["O", "2a", 0, 0.2664, 0.8485], ["O", "2a", 0, 0.2712, 0.0315], ["O", "2a", 0, 0.3139, 0.4432], ["O", "2a", 0, 0.4004, 0.793], ["O", "2a", 0, 0.4795, 0.0131], ["O", "2a", 0, 0.4939, 0.1413], ["O", "2a", 0, 0.6019, 0.7863], ["O", "2a", 0, 0.6143, 0.493], ["O", "2a", 0, 0.7264, 0.8593], ["O", "2a", 0, 0.7511, 0.0903], ["O", "2a", 0, 0.788, 0.6252], ["O", "2a", 0, 0.8009, 0.2849], ["O", "2a", 0, 0.8903, 0.0325], ["O", "2a", 0, 0.9143, 0.5512], ["O", "4b", 0.1558, 0.194, 0.1342], ["O", "4b", 0.1559, 0.2479, 0.5729], ["O", "4b", 0.1562, 0.2589, 0.3302], ["O", "4b", 0.1573, 0.7296, 0.7318], ["O", "4b", 0.157, 0.4756, 0.5177], ["O", "4b", 0.1564, 0.6145, 0.0758], ["O", "4b", 0.1583, 0.9631, 0.2687], ["O", "4b", 0.1594, 0.3978, 0.9179], ["O", "4b", 0.1597, 0.7106, 0.3775], ["O", "4b", 0.1604, 0.1311, 0.8327], ["O", "4b", 0.163, 0.9193, 0.6716], ["O", "4b", 0.1632, 0.7721, 0.9693], ["O", "4b", 0.1712, 0.9862, 0.4122], ["O", "4b", 0.1708, 0.0905, 0.5254], ["O", "4b", 0.1719, 0.411, 0.2703], ["O", "4b", 0.1719, 0.0682, 0.0398], ["O", "4b", 0.1715, 0.5729, 0.2931], ["O", "4b", 0.1739, 0.4923, 0.6631], ["O", "4b", 0.1963, 0.8684, 0.1467], ["O", "4b", 0.1978, 0.789, 0.5102], ["O", "4b", 0.214, 0.9031, 0.8265], ["O", "4b", 0.2182, 0.6131, 0.8983], ["O", "4b", 0.2309, 0.2871, 0.7456], ["O", "4b", 0.2327, 0.3904, 0.0796]], "relaxed_in": "PBE+U (U = 4.38 eV on Mo)", "starting_structure": "a measured one from the Crystallography Open Database", "before_relaxation": {"space_group": "Pmn2_1", "cell": {"a": 8.269, "b": 16.655, "c": 19.232}, "sites": [["Li", "2a", 0, 0.0016, 0], ["Li", "2a", 0, 0.0117, 0.4862], ["Li", "2a", 0, 0.4912, 0.2506], ["Li", "2a", 0, 0.4953, 0.7346], ["Li", "4b", 0.216, 0.3392, 0.4954], ["Li", "4b", 0.223, 0.1666, 0.2443], ["Li", "4b", 0.234, 0.6741, 0.4864], ["Li", "4b", 0.235, 0.838, 0.2448], ["Mo", "4b", 0.2011, 0.8625, 0.5733], ["Mo", "4b", 0.2022, 0.8428, 0.0637], ["Mo", "4b", 0.2037, 0.0024, 0.8477], ["Mo", "4b", 0.2042, 0.6478, 0.8172], ["Mo", "4b", 0.2061, 0.4896, 0.0961], ["Mo", "4b", 0.2066, 0.3508, 0.8149], ["Se", "2a", 0, 0.0107, 0.2245], ["Se", "2a", 0, 0.1726, 0.8814], ["Se", "2a", 0, 0.2366, 0.3904], ["Se", "2a", 0, 0.2642, 0.6385], ["Se", "2a", 0, 0.2661, 0.1167], ["Se", "2a", 0, 0.4655, 0.9284], ["Se", "2a", 0, 0.5183, 0.4701], ["Se", "2a", 0, 0.6584, 0.1257], ["Se", "2a", 0, 0.7058, 0.6767], ["Se", "2a", 0, 0.7807, 0.3693], ["Se", "2a", 0, 0.7983, 0.9206], ["Se", "2a", 0, 0.9834, 0.6806], ["O", "2a", 0, 0.0039, 0.7673], ["O", "2a", 0, 0.0078, 0.8986], ["O", "2a", 0, 0.1024, 0.2551], ["O", "2a", 0, 0.1826, 0.6853], ["O", "2a", 0, 0.2693, 0.8493], ["O", "2a", 0, 0.274, 0.0322], ["O", "2a", 0, 0.3126, 0.4442], ["O", "2a", 0, 0.4021, 0.7925], ["O", "2a", 0, 0.4801, 0.0161], ["O", "2a", 0, 0.4916, 0.1455], ["O", "2a", 0, 0.5989, 0.7867], ["O", "2a", 0, 0.613, 0.4939], ["O", "2a", 0, 0.7242, 0.8604], ["O", "2a", 0, 0.7544, 0.0942], ["O", "2a", 0, 0.7878, 0.6239], ["O", "2a", 0, 0.8003, 0.2857], ["O", "2a", 0, 0.8915, 0.0326], ["O", "2a", 0, 0.9177, 0.5523], ["O", "4b", 0.1546, 0.1971, 0.1355], ["O", "4b", 0.1548, 0.2505, 0.578], ["O", "4b", 0.1555, 0.2572, 0.3317], ["O", "4b", 0.1561, 0.7279, 0.7305], ["O", "4b", 0.1567, 0.4736, 0.5182], ["O", "4b", 0.1572, 0.616, 0.0809], ["O", "4b", 0.157, 0.9625, 0.2691], ["O", "4b", 0.159, 0.4019, 0.92], ["O", "4b", 0.1586, 0.7119, 0.3798], ["O", "4b", 0.1604, 0.1331, 0.8372], ["O", "4b", 0.1613, 0.92, 0.6756], ["O", "4b", 0.162, 0.7701, 0.9706], ["O", "4b", 0.1678, 0.9822, 0.4151], ["O", "4b", 0.1704, 0.0925, 0.5247], ["O", "4b", 0.1696, 0.4099, 0.2693], ["O", "4b", 0.1714, 0.065, 0.0435], ["O", "4b", 0.1712, 0.5716, 0.2944], ["O", "4b", 0.172, 0.4907, 0.6656], ["O", "4b", 0.1996, 0.873, 0.1486], ["O", "4b", 0.2009, 0.7931, 0.5076], ["O", "4b", 0.217, 0.902, 0.8334], ["O", "4b", 0.2223, 0.6094, 0.8992], ["O", "4b", 0.2358, 0.2891, 0.7452], ["O", "4b", 0.2369, 0.3889, 0.0828]]}}, "values": {"volume_Å3_per_atom": 13.8, "density_g_per_cm3": 3.82, "formation_energy_eV_per_atom": -1.763, "band_gap_eV": 2.52, "least_direct_gap_eV": 2.54, "magnetic_order": "none"}, "measured": ["The calculation began from the structure of COD 4330274 (Inorganic Chemistry, 2012, doi:10.1021/ic301334c)."], "notes_on_the_results": {"notes": ["Relaxed Li₂Mo₂O₅(SeO₃)₂: space group Pmn2_1, 204 atoms in the primitive cell, 13.80 Å³ per atom, 3.82 g/cm³", "Neighbours: Li1 and Li4 have 4 O at 1.96 to 2.08 Å [LiO₄ tetrahedron, angles 95 to 114°]. Li2 and Li3 have 5 O at 2.03 to 2.23 Å [LiO₅ square pyramid]. Li5, Li6 and Li7 have 6 O at 2.04 to 2.59 Å. Li8 has 6 O (5 at 2.01 to 2.31 and 1 at 2.60 Å). Mo1, Mo3 and Mo6 have 6 O (2 at 1.71 to 1.73, 2 at 1.95 to 1.98 and 2 at 2.22 to 2.35 Å, the nearest two 102 to 105° apart) [MoO₆ octahedron, uneven bonds, angles 71 to 105°]. Mo2, Mo4 and Mo5 have 6 O (2 at 1.72 to 1.73 and 4 at 1.96 to 2.37 Å, the nearest two 103 to 105° apart) [MoO₆ octahedron, uneven bonds, angles 71 to 105°]. Se1, Se2, Se3, Se4, Se5, Se6, Se7, Se8, Se9, Se10, Se11 and Se12 have 3 O at 1.64 to 1.81 Å [SeO₃ trigonal pyramid]. O1, O5, O9, O13, O14 and O15 have 1 Se at 1.71 to 1.73 Å and 2 Mo at 2.33 to 2.37 Å. O2, O8, O10, O11, O17 and O18 have 2 Mo at 1.95 to 1.98 Å and 1 Li at 2.06 to 2.23 Å. O3, O7, O12 and O16 have 1 Se at 1.65 to 1.66 Å and 2 Li at 2.18 to 2.21 Å. O4 and O6 have 1 Se at 1.64 Å and 2 Li at 2.59 to 2.60 Å. O19, O20, O21, O23, O25 and O27 have 1 Se at 1.78 to 1.81 Å, 1 Mo at 1.97 to 1.99 Å (Se–O–Mo 128 to 134°) and 1 Li at 2.25 to 2.47 Å. O22, O24, O26, O28, O29 and O30 have 1 Se at 1.74 to 1.75 Å, 1 Li at 2.05 to 2.16 Å and 1 Mo at 2.19 to 2.24 Å. O31, O32, O33, O34, O35, O36, O37, O38, O39, O40, O41 and O42 have 1 Mo at 1.71 to 1.73 Å and 1 Li at 1.96 to 2.13 Å. The shortest Mo–Mo distance is 3.38 Å, Li–Mo 3.41 Å and Li–Li 3.87 Å.", "Formation energy: −1.763 eV per atom, from bcc Li (space group Im-3m), Mo's fitted energy, trigonal Se (space group P3_121) and O₂'s fitted energy.", "Magnetism: no moments survive from a start with parallel spins.", "Occupations of the d shells' natural orbitals, out of 1 for each spin, with U = 4.38 eV on Mo: Mo1, 0.42 × 2, 0.40, 0.38, 0.35 in both spins; Mo2, 0.42 × 2, 0.40, 0.38, 0.35 in both spins; Mo3, 0.42 × 2, 0.40, 0.38, 0.35 in both spins; Mo4, 0.42 × 2, 0.39, 0.38, 0.35 in both spins. Other sites are left out.", "Band gap (PBE+U): 2.52 eV, indirect, from Γ to the zone-boundary point k = (0.5, 0.5, 0). The least direct gap is 2.54 eV, at the zone-boundary point k = (0.5, 0.5, 0). Here k is in the reciprocal axes of the conventional cell."]}, "run_times": {"this_calculation": ["The learned potential PET-MAD, first guess at the structure, which DFT may not use (204 atoms): 54 s on 4 vCPUs (Intel Xeon).", "PBE+U single point, 2 runs (204 atoms): 1.9 min (4 k-points, spin-polarised) and 2.5 min (16 k-points) on 16 vCPUs.", "PBE+U relaxation (204 atoms, 4 k-points, 9 steps): 4.2 min on 16 vCPUs (AMD EPYC).", "PBE+U single point with band energies, 2 runs (204 atoms, 16 k-points): 7.3 min (bands at 15 k-points) and 8.2 min (bands at 21 k-points) on 16 vCPUs (AMD EPYC).", "Together these used 6.5 vCPU-hours."]}}